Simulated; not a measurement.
{"material": "amorphous B₇₀P₃₀ oxide", "nominal_atomic_percent": {"B": 25.0, "O": 64.29, "P": 10.71}, "how_its_cells_were_made": "The learned potential PET-MAD-S 1.6 cooled 6 melts of about 101 atoms (starting temperature 3500 to 3800 K) at 97 to 100 K/ps, with its pressure corrected to DFT's, to 45% of their starting temperature, and then to 300 K in a few ps. VASP, in r²SCAN+rVV10 without spin, then relaxed each glass's atoms and volume at 0 K. Springs kept the hot anions from pairing. So fast a quench leaves more disorder than a real glass has, and the composition may really crystallise or unmix.", "cell": "Number 5 of 6. One cell's values scatter about the glass's.", "atoms_in_the_cell": {"B": 25, "O": 65, "P": 11}, "structure": {"method": "A learned potential's quench, last relaxed in r²SCAN+rVV10 by our DFT code.", "cubic_cell_side_angstrom": 10.62, "positions_angstrom": {"B": [[6.57, 4.46, 2.36], [7.33, 0.11, 6.22], [8.69, 4.44, 0.91], [6.42, 5.96, 4.52], [6.15, 1.37, 4.43], [2.64, 4.95, 5.77], [4.54, 4.15, 0.7], [9.02, 5.57, 7.74], [4.86, 2.76, 2.87], [0.42, 4.18, 1.83], [0.51, 5.78, 6.45], [5.28, 2.47, 9.59], [1.16, 1.13, 6.46], [2.49, 7.07, 6.86], [7.89, 0.72, 8.59], [9.48, 0.34, 2.1], [2.74, 1.47, 2.98], [3.35, 9.3, 6.33], [2.51, 2.71, 5.12], [2.36, 9.98, 4.16], [7.25, 10.52, 0.33], [0.21, 8.97, 10.22], [0.21, 9.1, 3.07], [1.17, 0.44, 9.03], [6.79, 0.45, 2.16]], "O": [[8.23, 4.34, 8.02], [4.5, 8.54, 0.95], [5.58, 2.56, 4.01], [0.45, 6.25, 0.39], [8.57, 5.93, 0.39], [3.18, 0.33, 3.71], [0.37, 0.85, 5.32], [3.26, 6.07, 6.28], [9.37, 0.91, 3.47], [9.67, 8.11, 10.19], [8.72, 0.3, 5.83], [2.19, 1.98, 6.24], [5.69, 7.39, 9.62], [6.21, 7.33, 4.42], [5.31, 5.24, 0.07], [4.49, 8.93, 5.28], [4.93, 9.67, 9.28], [6.1, 0.6, 1.0], [1.26, 4.91, 5.7], [0.15, 7.6, 2.51], [6.72, 5.24, 3.45], [0.98, 3.27, 0.99], [5.65, 5.46, 8.19], [2.11, 2.45, 3.86], [7.9, 6.58, 7.58], [6.88, 9.14, 0.08], [2.48, 6.86, 1.68], [6.47, 5.4, 5.82], [6.56, 3.02, 9.35], [9.73, 4.42, 1.86], [2.29, 9.66, 5.51], [3.65, 5.58, 3.48], [3.08, 8.24, 7.21], [7.88, 0.53, 9.91], [8.87, 3.56, 10.3], [1.3, 4.93, 2.62], [1.29, 8.55, 0.37], [1.79, 1.07, 1.8], [9.81, 5.48, 6.6], [0.26, 10.0, 9.44], [8.05, 0.01, 1.67], [7.0, 9.35, 5.61], [7.46, 4.1, 1.47], [5.3, 3.87, 2.06], [9.87, 5.95, 8.88], [0.83, 0.71, 7.68], [8.54, 1.96, 8.28], [3.25, 4.59, 1.12], [10.04, 9.3, 4.34], [1.58, 9.29, 3.28], [3.41, 6.18, 9.24], [3.3, 3.82, 5.43], [4.46, 3.02, 10.48], [5.79, 7.57, 6.87], [3.86, 2.11, 2.33], [9.98, 1.39, 1.2], [2.66, 0.05, 9.23], [4.84, 1.43, 8.78], [10.24, 9.81, 2.0], [7.3, 10.59, 7.65], [1.04, 1.56, 9.97], [4.01, 10.45, 7.1], [6.5, 0.46, 3.45], [6.45, 1.12, 5.71], [1.13, 6.87, 7.02]], "P": [[4.83, 6.08, 9.5], [2.77, 5.39, 2.34], [5.42, 8.73, 10.47], [5.86, 8.4, 5.5], [0.82, 1.73, 0.86], [9.76, 0.15, 4.75], [9.7, 6.56, 10.25], [6.5, 6.22, 7.14], [1.08, 7.38, 1.35], [4.02, 0.11, 8.59], [8.07, 3.22, 9.04]]}}, "density": {"method": "The volume that VASP's r²SCAN+rVV10 gave after the learned potential's quench.", "known_error": "It was 4% from the measured density (root mean square) in 45 oxide glasses and dense films.", "g_per_cm3": 2.29}, "thermal_conductivity": {"method": "Calculated by the harmonic theory of Allen and Feldman, in r²SCAN+rVV10 without spin, by our plane-wave PAW DFT code. That relaxed the cell's atoms again at its volume, to 0.003 eV/Å, and found its force constants by perturbation theory, at 500 eV and Γ. They were interpolated to 4×4×4 wavevectors, with the long-ranged forces of the Born charges. A mode's diffusivity sums its couplings to the others by the heat flux, and we gave that sum's delta function a Gaussian's standard deviation of 1.9 meV, which is four spacings of the lower half of the modes. The modes have Bose–Einstein statistics, and the structure is frozen at every temperature. Anharmonicity, the long free paths of sound waves, any electrons' heat and a film's interfaces are left out.", "known_error": "It usually reads low, and it failed its check on films. For about 55 bulk oxide glasses at room temperature, it gave a median 0.8 of the measured value, and 0.65 to 1.1 for eight in ten. About a quarter of those were measured as diffusivities, which we multiplied by our own heat capacities. For 19 oxide and nitride films the median was 0.8 too, but that range was 0.5 to 1.6, and it predicted the changes between one laboratory's films no better than assuming none. In–Zn and In–Ga–Zn oxides read 0.45 to 0.75, and no oxide of Hf or Zr could be checked. Other temperatures are nearly unchecked, and the cold values can be much lower still, as Si₃N₄'s was at 100 K.", "at_300_k_w_per_m_k": 0.833, "along_x_y_and_z_at_300_k_w_per_m_k": [0.812, 0.852, 0.835], "by_temperature_w_per_m_k": {"100 K": 0.376, "150 K": 0.531, "200 K": 0.654, "250 K": 0.752, "300 K": 0.833, "400 K": 0.956, "500 K": 1.04, "600 K": 1.1}}, "dielectric_response": {"method": "Perturbation theory in r²SCAN+rVV10 by our DFT code, on a shifted 2×2×2 mesh, with the ions' part from the harmonic modes at Γ. One soft mode can dominate that part in a cell.", "known_error": "These weren't themselves checked against measurements. In 356 oxide cells both constants were a median 2% above those of a method in VASP, whose static constant erred by about 25% against measured oxides. That one was 1.6 to 1.8 times too high for five of nine films with much La or Zr, and only 0.4 to 0.6 of the four highest measured constants, those of Nb₂O₅, SrTa₂O₆, LaLuO₃ and a bismuth borate.", "electronic_dielectric_constant": 2.33, "static_dielectric_constant": 4.34, "mean_born_charges_e": {"B": 2.48, "O": -1.56, "P": 3.59}}, "run_times": ["r²SCAN+rVV10 relaxation, perturbation theory with a field and Allen–Feldman sums in our DFT code (101 atoms): 404 s on 16 vCPUs (AMD EPYC)."]}